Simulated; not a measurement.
{"formula": "Cu3Mn3Te2O16", "space_group": "Cm", "property": "Bader charges", "method": {"name": "r²SCAN+U (U = 3 eV on Cu and 1.7 eV on Mn), with Bader's analysis of the density", "program": "our DFT code", "known_error": "In our tests on over 100 crystals, our DFT code's and VASP's mean charges of an element differed by 0.01 e in the median, and by about 0.3 e at most, in perchlorates, where our DFT code's match a calculation with all the electrons."}, "notes": ["Sites are numbered by element in the order of the structure's list, and are given only where an element's atoms differ by 0.05 e or more.", "A Bader charge is not an oxidation state: in a salt it's usually smaller, and in an alloy it also counts how the atoms share the space.", "Our own script averages the atoms' charges, and gives any maximum of the density on a bond between two like atoms of a non-metal or metalloid to those atoms.", "Electrons between the atoms, as in an electride, count as an atom's unless the density has a maximum there.", "The values leave out spin–orbit coupling.", "The remaining notes are on the crystal's structure and ground state.", "r²SCAN+U can choose the wrong magnetic order, or give one to a crystal that really has none."], "caution": "The crystal's structure or ground state is in some doubt; see the notes after the results.", "structure": {"cell": {"a": 10.295, "b": 5.681, "c": 9.158, "beta": 93.84}, "sites": [["Cu", "2a", 0, 0, 0], ["Cu", "4b", 0.0889, 0.2533, 0.497], ["Mn", "2a", 0.3384, 0, 0.5035], ["Mn", "4b", 0.2541, 0.2512, 0.9978], ["Te", "2a", 0.4958, 0, 0.7731], ["Te", "2a", 0.8474, 0, 0.2775], ["O", "2a", 0.0158, 0, 0.372], ["O", "2a", 0.1772, 0, 0.5854], ["O", "2a", 0.179, 0, 0.0928], ["O", "2a", 0.3366, 0, 0.8945], ["O", "2a", 0.4951, 0, 0.4081], ["O", "2a", 0.6387, 0, 0.6427], ["O", "2a", 0.6958, 0, 0.1223], ["O", "2a", 0.8251, 0, 0.8969], ["O", "4b", 0.0826, 0.2546, 0.8874], ["O", "4b", 0.2709, 0.2552, 0.378], ["O", "4b", 0.4058, 0.2727, 0.1273], ["O", "4b", 0.4056, 0.2196, 0.6433]], "relaxed_in": "r²SCAN+U (U = 3 eV on Cu and 1.7 eV on Mn)", "starting_structure": "a calculated one from the Materials Project"}, "values": {"mean_charges_e": {"Cu": 1.34, "Mn": 2.01, "Te": 3.37, "O": -1.05}, "charges_of_unlike_sites_e": {"Cu1": 1.4, "Cu2": 1.31, "O1": -1.1, "O2": -0.92, "O3": -0.97, "O4": -1.12, "O5": -0.95, "O6": -1.01, "O7": -1.04, "O8": -0.97, "O9": -1.13, "O10": -1.16, "O11": -1.01, "O12": -1.06}, "mean_basin_volumes_Å3": {"Cu": 8.5, "Mn": 6.8, "Te": 8.9, "O": 12.7}}, "ground_state": {"method": "r²SCAN+U", "program": "our DFT code", "energy_above_hull_meV_per_atom": 116, "magnetic_order": "ferrimagnetic", "kind_of_order_is_decided_in_this_method": false}, "notes_on_the_results": {"notes": ["The remaining notes are on the crystal's structure and ground state.", "The magnetic order is undecided, since the lowest states are too close to rank with confidence.", "Against the structure on which the magnetic orders were first compared, the lowest one's relaxation shifts atoms by up to 0.14 Å.", "The crystal comes out as a metal with its U, which suits insulators: a U favours moments, and an order of charges or orbitals that would open a gap can be missed."]}, "run_times": {"this_property": ["Our DFT code, r²SCAN+U single point with Bader charges (24 atoms, 384 k-points, spin-polarised): 3.2 min on 16 vCPUs (AMD EPYC)."]}}